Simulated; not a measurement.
{"material": "amorphous SiO₂/largely crystalline HfO₂ with an oxide layer of 75% Te and 25% Sr", "family": "dipole layers between amorphous silica and largely crystalline hafnia", "design": {"dopant": "Sr", "codopant": "Te", "share": 75}, "added_cations_1e14_per_cm2": {"Sr": 1.81, "Te": 5.44}, "method": "Learned potentials made this structure. NEP89 quenched the two films, and PET-MAD relaxed them, and then, with every mass set to 25 u, melted the middle of the stack at 5000 K, held it at 3200 K for 4.5 ps, cooled it to 1400 K in 9 ps and then to 100 K, and relaxed it. r²SCAN at 500 eV (PAW, Γ point, dipole correction) then relaxed it for up to 12 steps, towards 0.12 eV/Å. Atoms tagged 0 stayed where the potentials put them, and those tagged 2 moved as one body. The undoped stacks' and crystalline oxides' values were calculated beforehand in the DFT code, with the same PAW files. A threshold shift is the vacuum step of a blank, which is the same stack with a layer of HfO₂, less this stack's.", "check_against_measurements": "This method missed its check: for six elements, differences between mean shifts were 0.32 V off, where 0.25 was allowed and predicting no change gives 0.44. That supports a large change's direction, and not its size. The other quantities are unchecked. Measured with Sr alone, in other stacks: the most negative of five caps of unknown dose (Kirsch et al., Applied Physics Letters, 2008), whose shifts were 0.25 to 0.6 V in size (Sivasubramani et al., VLSI Symposium 2007). No measured shift was compared for Te.", "limits": "There is no silicon channel, gate metal or fixed charge, and the layer was put at the interface by hand. The potentials have no explicit long-range electrostatics. PET-MAD's energies favour large dipoles more than r²SCAN's do, so it probably exaggerates differences between layers. The slab's free faces can set its gap. The melt's height is fixed by an assumed volume for each oxide, which the added thickness mostly repeats.", "note": "This is one small glass. Its step scatters from glass to glass by 0.6 to 1.2 V, depending on the layer, so only the mean of many is a prediction. A state's shares are as the DFT code divides it among the atoms, and another division would give other shares.", "zero_of_the_shifts": "The blank only adds HfO₂ to HfO₂, which should shift nothing, yet its vacuum step lies 0.26 ± 0.05 V from that of the stack with no layer, for an unknown cause. So the zero of these shifts is unsure by about that much, and those from the blank were mostly more negative than the measured ones.", "threshold_shift_of_all_cells_V": {"mean": -0.873, "standard_error": 0.079, "cells": 127, "mean_from_the_stack_with_no_layer": -0.61}, "r2SCAN": {"vacuum_step_hafnia_less_silica_eV": -0.825, "slab_gap_eV": 3.602, "highest_filled_state_shares": {"O": 0.95, "Si": 0.0, "Hf": 0.05, "Te": 0.0, "Sr": 0.0}, "lowest_empty_state_shares": {"O": 0.44, "Si": 0.01, "Hf": 0.1, "Te": 0.45, "Sr": 0.0}, "threshold_shift_V": -0.59, "largest_force_left_eV_per_angstrom": 0.502, "dopants": {"Sr": {"effective_coordination_number": 5.8, "oxygen_bond_angstrom": 2.59, "share_of_its_oxygens_on_Si": 0.75, "share_of_its_oxygens_on_Hf": 0.25}, "Te": {"effective_coordination_number": 3.71, "oxygen_bond_angstrom": 1.967, "share_of_its_oxygens_on_Si": 0.38, "share_of_its_oxygens_on_Hf": 0.62}}, "Si_O_Si_bridges": 43, "oxygens_on_one_Si": 11, "O_O_bonds": 0}, "structure_from_the_learned_potentials": {"cell_angstrom": [10.5, 10.5, 30.0], "elements": "O O O O O Si Si O Si Si Si O Si Si O O O Si O Si Si O O Si Si Si O O O O O Si O O O O O O O O Si O O O Si O O O O O O O O Si O O O Si Si O Si Si Si O Si O Si O O O O O Hf O O O Hf O Hf O O O O O O O Hf O O O Hf Hf O O O O Hf O O O O O O Hf Hf O Hf O Hf O O Hf O O Hf Hf O O Hf O Hf O Hf O Hf O Hf O O Hf O Hf O O Hf O O O O O O O Hf Hf O Te Te O Sr Te Te O Sr O O O Te O O O O Te O O O O", "tags": "1010110000001111001011010011000100110011101000010101110010110100101101102112222212121122122122212121111111122221112221122112111222121212212112111111111111111111111111", "positions_angstrom": [[9.452, 7.317, 10.399], [6.463, 9.793, 5.459], [8.766, 5.819, 12.557], [7.145, 3.904, 5.84], [4.264, 6.379, 11.921], [9.319, 0.769, 9.208], [5.062, 9.721, 6.297], [4.737, 3.018, 6.383], [2.286, 0.317, 6.376], [1.471, 7.931, 7.646], [6.609, 5.971, 8.732], [3.157, 4.156, 8.113], [2.025, 5.069, 14.322], [9.62, 5.314, 13.836], [1.271, 8.131, 9.275], [2.888, 4.425, 13.098], [5.326, 6.929, 8.358], [5.747, 4.28, 6.574], [0.695, 5.725, 13.64], [3.699, 2.698, 7.573], [0.065, 8.512, 10.393], [4.482, 3.696, 11.078], [3.79, 0.089, 5.74], [3.6, 4.977, 11.703], [8.681, 3.822, 6.408], [6.807, 9.943, 8.726], [9.85, 9.917, 9.926], [5.847, 1.805, 13.099], [4.597, 8.189, 6.187], [6.177, 4.528, 8.125], [0.676, 4.201, 8.752], [3.939, 2.356, 10.298], [8.748, 3.639, 8.028], [8.982, 10.395, 5.52], [1.491, 3.91, 15.444], [7.049, 6.027, 10.296], [1.889, 9.407, 7.088], [8.011, 6.479, 8.011], [9.763, 2.155, 9.945], [7.684, 0.768, 9.13], [2.126, 4.128, 9.385], [4.516, 2.015, 8.792], [9.485, 3.765, 14.226], [9.978, 0.842, 7.736], [9.97, 1.032, 6.12], [5.452, 10.163, 7.836], [8.366, 7.775, 5.697], [2.346, 2.663, 10.086], [2.732, 6.909, 7.393], [5.253, 9.714, 12.495], [0.962, 0.732, 5.512], [0.8, 8.661, 11.797], [4.109, 1.03, 11.196], [3.485, 1.152, 15.397], [9.45, 2.54, 5.761], [2.49, 1.681, 7.25], [7.473, 8.075, 12.324], [7.912, 9.303, 6.038], [6.756, 9.354, 11.799], [6.41, 9.29, 10.163], [9.066, 6.73, 6.752], [8.565, 6.068, 10.954], [4.341, 6.862, 7.048], [4.889, 5.607, 6.143], [4.702, 0.762, 12.689], [9.337, 5.275, 6.07], [9.73, 3.659, 9.3], [7.756, 0.114, 12.249], [0.046, 7.358, 7.082], [2.433, 5.24, 10.515], [9.233, 4.676, 10.414], [7.828, 9.237, 7.672], [9.522, 9.42, 23.001], [9.306, 5.946, 20.938], [1.294, 2.291, 20.404], [0.135, 0.67, 22.722], [6.854, 7.669, 24.092], [5.702, 2.42, 24.531], [4.263, 2.418, 23.012], [2.894, 9.411, 24.474], [9.461, 9.524, 20.926], [0.45, 5.92, 24.537], [3.856, 2.401, 20.903], [5.703, 5.923, 24.531], [8.698, 1.06, 18.483], [7.284, 6.285, 19.404], [6.854, 4.17, 24.097], [2.893, 5.914, 24.485], [4.002, 9.492, 20.915], [0.136, 4.168, 22.725], [9.519, 2.42, 23.004], [2.787, 7.31, 20.248], [2.857, 0.668, 22.526], [5.383, 4.168, 22.716], [2.894, 2.41, 24.49], [4.29, 5.926, 20.81], [9.521, 5.92, 23.0], [9.1, 2.416, 20.748], [0.45, 2.417, 24.541], [6.259, 4.002, 19.86], [2.783, 6.394, 18.365], [9.188, 4.052, 18.713], [6.286, 1.027, 20.051], [2.792, 4.844, 17.201], [8.33, 0.62, 16.506], [6.493, 9.968, 17.568], [8.194, 0.534, 20.385], [5.384, 7.666, 22.706], [4.265, 5.916, 23.011], [2.86, 7.656, 22.526], [8.141, 2.423, 24.469], [8.561, 7.737, 20.321], [1.9, 1.045, 15.805], [4.82, 7.797, 18.95], [1.602, 7.665, 24.111], [1.601, 4.165, 24.117], [8.11, 4.17, 22.512], [1.756, 9.038, 19.837], [5.304, 5.791, 19.047], [8.11, 0.674, 22.512], [6.851, 0.67, 24.095], [7.273, 9.73, 15.156], [2.467, 0.505, 20.337], [8.141, 9.42, 24.462], [2.393, 4.005, 20.403], [3.498, 0.914, 13.749], [5.109, 2.414, 19.239], [2.858, 4.157, 22.533], [0.451, 9.417, 24.538], [4.267, 9.416, 23.003], [1.406, 3.807, 18.331], [1.603, 0.666, 24.113], [1.616, 5.815, 20.679], [0.138, 7.67, 22.717], [8.173, 4.383, 20.319], [5.703, 9.42, 24.525], [8.142, 5.924, 24.464], [7.588, 4.54, 16.5], [8.112, 7.668, 22.51], [7.09, 9.141, 20.208], [9.772, 9.73, 16.619], [5.381, 0.67, 22.71], [10.397, 2.485, 18.763], [5.345, 9.657, 19.403], [9.236, 0.765, 14.405], [5.82, 8.979, 16.076], [7.828, 1.781, 13.36], [9.114, 6.394, 15.008], [3.23, 8.274, 11.175], [0.639, 9.226, 17.968], [5.832, 3.632, 15.938], [4.947, 5.068, 17.046], [9.319, 8.782, 13.667], [0.822, 0.497, 18.749], [6.065, 2.53, 17.44], [7.055, 7.311, 16.681], [8.483, 6.123, 16.865], [3.833, 4.048, 18.93], [3.879, 0.676, 18.907], [4.427, 10.465, 15.959], [7.267, 1.986, 15.244], [0.485, 2.245, 14.944], [2.79, 5.932, 15.425], [3.932, 2.66, 15.877], [10.022, 2.137, 16.577], [9.779, 8.101, 18.735]]}, "structure_after_r2SCAN": {"cell_angstrom": [10.5, 10.5, 30.0], "elements": "O O O O O Si Si O Si Si Si O Si Si O O O Si O Si Si O O Si Si Si O O O O O Si O O O O O O O O Si O O O Si O O O O O O O O Si O O O Si Si O Si Si Si O Si O Si O O O O O Hf O O O Hf O Hf O O O O O O O Hf O O O Hf Hf O O O O Hf O O O O O O Hf Hf O Hf O Hf O O Hf O O Hf Hf O O Hf O Hf O Hf O Hf O Hf O O Hf O Hf O O Hf O O O O O O O Hf Hf O Te Te O Sr Te Te O Sr O O O Te O O O O Te O O O O", "tags": "1010110000001111001011010011000100110011101000010101110010110100101101102112222212121122122122212121111111122221112221122112111222121212212112111111111111111111111111", "positions_angstrom": [[9.389, 7.432, 10.365], [6.463, 9.793, 5.459], [8.946, 5.791, 12.6], [7.145, 3.904, 5.84], [4.391, 6.196, 12.026], [9.344, 0.827, 9.222], [5.062, 9.721, 6.297], [4.737, 3.018, 6.383], [2.286, 0.317, 6.376], [1.471, 7.931, 7.646], [6.609, 5.971, 8.732], [3.157, 4.156, 8.113], [2.204, 4.641, 14.091], [9.895, 4.949, 13.621], [1.266, 8.129, 9.271], [3.129, 4.009, 12.93], [5.326, 6.929, 8.358], [5.747, 4.28, 6.574], [0.961, 5.328, 13.298], [3.699, 2.698, 7.573], [0.061, 8.548, 10.385], [4.654, 3.584, 10.952], [3.79, 0.089, 5.74], [3.786, 4.803, 11.646], [8.681, 3.822, 6.408], [6.807, 9.943, 8.726], [9.97, 10.021, 9.954], [6.231, 1.498, 12.496], [4.597, 8.189, 6.187], [6.177, 4.528, 8.125], [0.676, 4.201, 8.752], [3.961, 2.27, 10.283], [8.748, 3.639, 8.028], [8.982, 10.395, 5.52], [1.646, 3.421, 15.115], [6.965, 5.966, 10.285], [1.889, 9.407, 7.088], [8.011, 6.479, 8.011], [9.718, 2.241, 9.954], [7.694, 0.735, 9.208], [2.134, 4.11, 9.389], [4.516, 2.015, 8.792], [9.721, 3.362, 13.768], [9.978, 0.842, 7.736], [9.97, 1.032, 6.12], [5.452, 10.163, 7.836], [8.366, 7.775, 5.697], [2.374, 2.653, 10.117], [2.732, 6.909, 7.393], [5.386, 9.451, 12.34], [0.962, 0.732, 5.512], [0.805, 8.565, 11.798], [4.136, 0.873, 11.079], [3.613, 0.719, 15.251], [9.45, 2.54, 5.761], [2.49, 1.681, 7.25], [7.468, 7.573, 12.08], [7.912, 9.303, 6.038], [6.838, 8.963, 11.647], [6.495, 9.071, 10.052], [9.066, 6.73, 6.752], [8.418, 6.267, 11.066], [4.341, 6.862, 7.048], [4.889, 5.607, 6.143], [4.939, 0.553, 12.45], [9.337, 5.275, 6.07], [9.682, 3.779, 9.338], [7.988, -0.467, 12.145], [0.046, 7.358, 7.082], [2.578, 5.206, 10.509], [9.182, 4.865, 10.377], [7.828, 9.237, 7.672], [9.642, 8.794, 22.558], [9.398, 5.332, 20.484], [1.454, 1.727, 19.988], [0.255, 0.044, 22.279], [6.973, 7.043, 23.649], [5.822, 1.793, 24.088], [4.383, 1.792, 22.569], [3.014, 8.785, 24.031], [9.599, 8.902, 20.475], [0.57, 5.294, 24.094], [4.023, 1.741, 20.437], [5.823, 5.297, 24.088], [8.86, 0.493, 18.08], [7.387, 5.706, 18.927], [6.974, 3.544, 23.654], [3.013, 5.288, 24.042], [4.068, 8.886, 20.482], [0.255, 3.542, 22.282], [9.639, 1.794, 22.561], [2.92, 6.717, 19.821], [2.977, 0.042, 22.083], [5.502, 3.542, 22.273], [3.014, 1.784, 24.047], [4.351, 5.234, 20.429], [9.641, 5.294, 22.557], [9.24, 1.817, 20.32], [0.57, 1.791, 24.098], [6.376, 3.374, 19.406], [3.098, 5.693, 18.033], [9.251, 3.427, 18.252], [6.429, 0.439, 19.598], [2.973, 4.108, 16.8], [8.49, 0.232, 16.118], [6.563, 9.347, 17.225], [8.32, -0.074, 19.965], [5.504, 7.04, 22.263], [4.385, 5.29, 22.568], [2.98, 7.03, 22.083], [8.261, 1.797, 24.026], [8.678, 7.13, 19.883], [1.998, 0.509, 15.401], [4.965, 7.185, 18.638], [1.722, 7.039, 23.668], [1.72, 3.539, 23.674], [8.23, 3.544, 22.069], [1.866, 8.421, 19.31], [5.372, 5.168, 18.664], [8.23, 0.048, 22.069], [6.971, 0.044, 23.652], [7.351, 9.376, 14.804], [2.617, -0.056, 19.896], [8.261, 8.794, 24.019], [2.561, 3.462, 19.991], [3.909, 0.865, 13.633], [5.246, 1.772, 18.71], [2.978, 3.531, 22.09], [0.571, 8.791, 24.096], [4.387, 8.79, 22.56], [1.523, 3.275, 17.955], [1.722, 0.04, 23.67], [1.709, 5.246, 20.234], [0.258, 7.044, 22.274], [8.274, 3.755, 19.885], [5.822, 8.794, 24.082], [8.262, 5.297, 24.021], [7.744, 4.127, 15.765], [8.232, 7.041, 22.067], [7.218, 8.549, 19.838], [9.856, 9.253, 16.192], [5.5, 0.044, 22.267], [10.546, 1.924, 18.37], [5.474, 9.043, 19.026], [9.531, 0.342, 14.042], [5.95, 8.495, 15.668], [8.162, 1.339, 12.904], [9.708, 5.867, 15.018], [3.118, 7.916, 11.157], [0.748, 8.672, 17.517], [6.085, 3.102, 15.556], [5.235, 4.482, 16.687], [9.443, 8.282, 13.642], [0.956, -0.069, 18.311], [6.488, 1.902, 16.968], [7.349, 6.88, 16.045], [8.578, 5.614, 16.586], [3.994, 3.388, 18.52], [4.014, 0.056, 18.453], [4.506, 9.928, 15.652], [7.536, 1.565, 14.709], [0.66, 1.747, 14.518], [2.945, 5.464, 15.229], [3.974, 2.135, 16.016], [10.189, 1.668, 16.162], [9.873, 7.537, 18.249]]}, "run_times": ["melt and quench of 2 cells with the learned potential PET-MAD, 64 runs (166 atoms): 2,461 to 4,590 s each on 4 vCPUs (AMD EPYC, Intel Xeon).", "r²SCAN relaxation, 128 runs (166 atoms): 135 to 1,340 s each on 16 vCPUs (AMD EPYC, Intel Xeon).", "HSE06 single point, 3 runs (166 atoms): 553 to 999 s each on 16 vCPUs (AMD EPYC, Intel Xeon)."]}